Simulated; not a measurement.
{"property": "migration barrier, by several methods", "host": "ZnSe", "host_structure": "zinc-blende", "defect": "interstitial Ca", "charge": 2, "unpaired_electrons": 0, "definition": "The highest point of the lowest path that was found on which the guest can travel without end in at least one direction, counted from the defect's lowest form (a form is a relaxed local minimum), at a fixed charge and spin. As for diffusion in equilibrium, the path needn't pass through that form, though a guest that starts there has to get out of it first. The guest may take a host atom's site while that atom stays beside it (within 3.3 Å for the lowest form, unless the path has a lower one, and about 4.7 Å on the way, or 0.3 Å more in the larger cell). It leaves out the energy to form the defect, and any trapping at others. That path is r²SCAN's, for travel in all three dimensions. Only this charge was tried. It needn't be the stable one at a given Fermi level.", "in_every_method": "The structures are r²SCAN's, in fixed supercells on the host's r²SCAN lattice, and the other methods' values are at those. A method shares the doubts of those that it builds on. There is no zero-point, thermal or spin–orbit term, and the two functionals have no added dispersion term. The values are for supercells with no spin polarisation, and a state with opposite moments on two parts of the defect can be lower. A charged cell has a uniform background, and no correction, which would nearly cancel in a barrier.", "check_against_measurements": "Only the two functionals were set against measurements of anything like this defect. The search can miss a lower form or path, which no later method would mend, and a measured barrier can include trapping or be along a harder direction.", "methods": [{"method": "r²SCAN", "program": "dft", "how": "Plane-wave PAW DFT, on the host's r²SCAN lattice, with the supercell fixed and all atoms free. Forms were relaxed from many starts and joined by climbing-image elastic bands, in r²SCAN at 420 eV, in 64 sites with 2×2×2 k-points. The search then went on from its low forms and hops in 128 sites with one mean-value k-point. In all it took 44 relaxations and 19 bands in r²SCAN. r²SCAN's barrier is from single points on the deciding structures, at 520 eV with 2×2×2 k-points. Those runs were made earlier, and aren't among the times below.", "known_error": "It missed 10 loosely measured barriers of interstitials, most in nitrides, by 0.43 eV on average (at worst 1.15 too low).", "barrier_eV": 1.09}, {"method": "HSE06", "program": "dft", "how": "r²SCAN's value, plus the change from r²SCAN to HSE06 in self-consistent single points, in 64 sites at 520 eV with 2×2×2 k-points.", "known_error": "With its own structures it did about as well as r²SCAN on those.", "barrier_eV": 1.16}, {"method": "RPA+ on r²SCAN's orbitals", "program": "dft", "how": "r²SCAN's value, plus the change from r²SCAN to exact exchange with random-phase correlation and a local short-range correction, evaluated once on r²SCAN's orbitals. That is for the whole cell of 64 sites at 500 eV, without the cores' correlation, at the one k-point (½, ½, 0).", "known_error": "It wasn't checked on this sort of defect, and was no nearer than r²SCAN to other guests' measured barriers. Another k-point moved its change by up to 0.24 eV in a test with a small gap, and by 0.03 or less in four others.", "barrier_eV": 1.17, "each_run_with_its_scf": ["34.2 minutes on 32 vCPUs, with 26 GiB", "36.7 minutes on 32 vCPUs, with 26 GiB"]}, {"method": "RPA+ on HSE06's orbitals", "program": "dft", "how": "HSE06's value, plus the change from HSE06 to exact exchange with random-phase correlation and a local short-range correction, evaluated once on HSE06's orbitals. That is for the whole cell of 64 sites at 500 eV, without the cores' correlation, at the one k-point (½, ½, 0).", "known_error": "It wasn't checked on this sort of defect, and was no nearer than r²SCAN to other guests' measured barriers. Other k-points moved its change by up to 0.05 eV in five hops in Si and Ge.", "barrier_eV": 1.17, "each_run_with_its_scf": ["40.8 minutes on 32 vCPUs, with 33 GiB", "44.4 minutes on 32 vCPUs, with 33 GiB"]}, {"method": "CCSD(T) embedded in RPA+", "program": "dft", "how": "The value in RPA+ on HSE06's orbitals, plus the change when coupled cluster with singles, doubles and perturbative triples replaces it for a region around the defect, in the same cell and at the same k-point. It keeps about 8 to 11 virtual natural orbitals for each occupied one, with an MP2 correction for more. The rest of the crystal stays in RPA+.", "known_error": "It wasn't checked on this sort of defect, and was no nearer than r²SCAN to other guests' measured barriers. A larger region or more virtual orbitals moved it by up to 0.03 eV in five simple closed-shell hops.", "why_null": "It wasn't run, since a region of whole shells, with all the nearest neighbours of the atoms that change, would have over about 48 occupied orbitals, the limit that was set for these machines' memory.", "barrier_eV": null}], "structures": {"about": "r²SCAN's places in the smaller cell, in Å, of the atoms near the change, at the minimum and then at the saddle, where like atoms are paired by nearness. The saddle needn't lie beside the minimum, so the arrows needn't show a single hop, and an atom's periodic image may be nearer to the guest than the place that is shown.", "unit_cell_ang": [[5.666, 0.0, 0.0], [0.0, 5.666, 0.0], [0.0, 0.0, 5.666]], "supercell_ang": [[0.0, -11.332, 0.0], [-11.332, 0.0, 0.0], [0.0, 0.0, -11.332]], "atoms": ["Ca 0.00 0.00 0.00 → 0.82 0.85 -0.79", "Zn 1.62 1.60 1.62 → 2.02 1.06 1.96", "Se 2.95 2.95 2.95 → 2.96 2.94 2.94", "Se 0.00 0.00 2.85 → 0.04 0.01 2.82", "Se 2.85 0.00 0.00 → 3.10 -0.15 0.13", "Se 0.00 2.85 0.00 → -0.18 3.12 0.10", "Se 0.00 0.00 -2.85 → -0.11 -0.14 -3.06", "Zn 1.61 -1.61 -1.62 → 1.14 -1.91 -1.93", "Zn -1.62 1.61 -1.60 → -1.94 1.97 -1.12", "Zn -1.61 -1.62 1.61 → -1.40 -1.41 1.40", "Se -2.85 0.00 0.00 → -2.83 0.04 0.00", "Se 0.00 -2.85 0.00 → 0.01 -2.83 -0.03", "Se 2.84 2.83 -2.84 → 2.71 2.71 -2.70"]}, "run_times": ["r²SCAN single point, in the DFT code, 2 runs (65 atoms): 28 to 30 s each on 16 vCPUs (AMD EPYC).", "HSE06 single point, in the DFT code, 2 runs (65 atoms): 186 to 206 s each on 16 vCPUs (AMD EPYC).", "RPA+ single point on r²SCAN's orbitals, in the DFT code, 2 runs (65 atoms): 2,053 to 2,202 s each on 32 vCPUs (AMD EPYC).", "RPA+ single point on HSE06's orbitals, in the DFT code, 2 runs (65 atoms): 2,448 to 2,666 s each on 32 vCPUs (AMD EPYC)."]}